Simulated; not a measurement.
{"formula": "KCeSeS", "space_group": "R3m", "property": "refractive index and optical absorption", "method": {"name": "r²SCAN+rVV10 by independent particles, moved to HSE06's gap, without excitons, local fields, phonons or spin–orbit coupling", "program": "dft", "known_error": "We have no test on magnets, and in our tests on 54 other crystals with direct gaps over 1.2 eV, it missed the refractive index measured below the gap by 3% on average."}, "notes": ["Spin–orbit coupling, which is left out, splits a partly filled f shell, and may change the gap and this spectrum markedly.", "The onsets share the error of HSE06's gap. We have no test on such magnets, and in our tests on 44 magnetic insulators of 3d metals HSE06 missed the measured gap by 0.7 eV on average.", "Coordinates of k are in the reciprocal axes of the conventional cell.", "The remaining notes are on the crystal's structure and ground state.", "r²SCAN leaves the 4f electron of trivalent Ce at the Fermi level, which can make an insulator a metal. A partly filled 4f shell has several states in r²SCAN, and a calculation can end in one that is up to 0.1 eV per atom above the lowest.", "r²SCAN+rVV10 can choose the wrong magnetic order, or give one to a crystal that really has none."], "caution": "Some of these results are doubtful; see the notes after them.", "structure": {"cell": {"a": 4.253, "c": 22.896}, "sites": [["K", "3a", 0, 0, 0], ["Ce", "3a", 0, 0, 0.1649], ["Se", "3a", 0, 0, 0.572], ["S", "3a", 0, 0, 0.7657]], "relaxed_in": "r²SCAN+rVV10", "starting_structure": "a calculated one from the Alexandria database"}, "values": {"refractive_index_at_long_wavelengths": 2.03, "electronic_permittivity": 4.12, "refractive_index_at_589_nm": 2.09, "refractive_index_at_589_nm_by_polarisation": {"across c": 2.13, "along c": 2.02}, "birefringence_at_long_wavelengths": 0.092, "birefringence_at_589_nm": 0.111, "abbe_number": 22, "onset_of_direct_absorption_at_1_per_μm_eV": 3.16, "onset_above_band_gap_eV": 0.01, "onset_of_direct_absorption_at_10_per_μm_eV": 5.35, "direct_absorption_at_589_nm_per_μm": 0, "efficiency_of_an_ideal_solar_cell_0.5_μm_thick_by_direct_absorption_percent": 2.7}, "ground_state": {"method": "r²SCAN+rVV10", "program": "dft", "energy_above_hull_meV_per_atom": 45, "magnetic_order": "ferromagnetic", "kind_of_order_is_decided_in_this_method": false}, "notes_on_the_results": {"notes": ["Every transition is moved up by 2.25 eV, which makes the least direct gap 3.16 eV, as in HSE06. That is also its band gap, to within 0.02 eV.", "The transition across r²SCAN+rVV10's least direct gap, at a point near k = (0.26, 0.37, 1), is forbidden or nearly so: its Kane energy 2|p|²/m is under 0.01 eV. No transition at that point up to 3.0 eV higher has a mean Kane energy of 1 eV.", "Some polarisation reaches 1 per μm at 3.16 eV, and at 3.66 eV all of them do, a spread of 0.50 eV. By axis, it is first reached at 3.16 eV across c and 3.66 eV along c. In between, the strongest absorption falls back to 1.8 per μm, at 3.41 eV.", "Up to 10 eV, the mean ε₂, smoothed by 0.1 eV, has peaks of 6.5 at 6.0 eV, 7.5 at 8.8 eV and 7.4 at 9.5 eV.", "Sunlight (AM1.5G) offers 1.2 mA/cm² above the band gap of 3.15 eV, of which a film 500 nm thick on a mirror, with no reflection at its front, absorbs 1.0. With only the radiative loss of a perfect absorber with that gap, a film's efficiency would be 2.7%. That is as uncertain as the absorption near the edge.", "The shift exceeds the gap that it corrects, so the strength of the absorption near the edge is uncertain. Where that absorption is strong, the index is uncertain too, even at long wavelengths. In a magnet one shift for all transitions is crude, and those within an ion's own shell, which colour many such crystals, are missing. r²SCAN+rVV10 misplaces the f levels of Ce, so the transitions from or to them are unreliable.", "The remaining notes are on the crystal's structure and ground state.", "The magnetic order is undecided, since the lowest states are too close to rank with confidence.", "Beside the open 4f shell of trivalent Ce, the gap in r²SCAN+rVV10 usually opens at the 4f levels, and one of this size was typically a third of HSE06's in our tests."]}, "run_times": {"this_property": ["HSE06 single point with band energies (4 atoms, 64 k-points, bands at 5 k-points, spin-polarised): 1.7 min on 16 vCPUs (Intel Xeon).", "r²SCAN+rVV10 single point with independent-particle optics, 2 runs (4 atoms, 392 k-points, spin-polarised): 95 s (1 k-point for the optics, 20 empty bands) and 5.3 min (34 empty bands, k·p interpolation between the k-points) on 4 vCPUs (Intel Xeon).", "Together these used 54 vCPU-minutes."]}}